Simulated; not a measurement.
{"property": "binding energies and charge levels of a defect pair", "host": "cubic BN", "formula": "BN", "space_group": "F-43m", "defect": "Mg on a site of B next to a vacancy of B", "symbol": "Mg_B–v_B", "method": "The defects' values and the gaps are calculated by DFT, and not measured. The main ones are the hybrid HSE06's, with PBE0's and r²SCAN's beside them where those were obtained. The program is the DFT code (and for some runs version 0.2.0), a plane-wave PAW code, at 420 eV, with one mean-value k-point in each supercell. In every functional the cell is held at r²SCAN's lattice, and the host's sites and the distances between them are r²SCAN's. At each charge r²SCAN relaxed many starts in the small cell (sites, bonds made or broken, spins and random moves), and the best of those in the main cell. HSE06 then relaxed the best few at the charges that might be stable, with further starts where a carrier might settle on one atom. PBE0, whose gap is wider, relaxed HSE06's lowest states again. Charged cells have Kumagai and Oba's correction (Phys. Rev. B 89, 195205), by our own code, with the static permittivity. Band edges are the perfect crystal's in the same functional, a hybrid's from a coarse mesh plus r²SCAN's change to a fine one, and they aren't shifted to the measured gap. As a check of the size, r²SCAN's lowest structures were relaxed again in the large cell. There is no spin–orbit coupling, dispersion term or vibrational energy. Each run's spin is collinear and fixed. Open shells with no net spin were tried only on dangling bonds in a covalent crystal, or where some moments had turned over by themselves. Holes on separate anions were mostly tried only with parallel spins, so their net spin is undecided.", "known_error": "Against 60 measured levels of pairs, most of them in Si and none a deep one in an oxide, this method's HSE06 missed by 0.09 eV on average and by at most 0.42, so close levels or spins may be in the wrong order, and 14 of the 60 came out metastable or at or beyond a band's edge. Against 18 measured binding energies HSE06 missed by 0.21 eV on average and by at most 0.74, nearly always binding too strongly. Other functionals' values weren't checked against measurements. Levels in wide-gap oxides and nitrides are probably less sure, since they move with the share of exact exchange. The large cell moved about 95% of r²SCAN's levels and bindings by 0.09 eV or less, though it tends to move a layered host's further. Searching 61 defects again, with three times the random moves, found a lower state in HSE06 for 5 of them, by 0.2 to 0.5 eV, and at 7 of 183 stable charges.", "definitions": "The two parts are nearest neighbours of their kinds of site, and an interstitial lies beside its partner or on an atom beside it. A binding energy is the separate parts' energy less the pair's, so it's positive where they attract. At a fixed charge the parts share it in the cheapest way that their counted states allow, which may leave a hole (h⁺) or an electron (e⁻) to the crystal. At a given Fermi level each has its own stable charge, and electrons come and go at that level. A neutral defect is the lowest of its neutral state and its charged ones with their carriers given to the crystal, at the band's edge or self-trapped. Each charge has the lowest sites, shape and spin that were found for it, so a level may join states on unlike sites. Levels are thermodynamic. Stable charges, structures and unlabelled values are HSE06's. A level at or just beyond an edge is of a localised state, and may lie inside the real gap, above all where HSE06's is too narrow. Another functional's values are for the same charges, from its own valence band, and may lie outside its own gap. They're left out where no such state was obtained in it, or its lowest isn't counted. A state isn't counted if a carrier has over 30% of its weight spread on the far half of the atoms, so shallow, hydrogen-like levels are missing, and such a donor or acceptor shows as charged across the gap. Nor is one in which the host breaks down at an extreme charge, by joining its anions with more holes than the parts bring or by further atoms leaving their sites, though most that have a milder charge's shape do count, as do most pairs with v_O at +2. Such states weren't searched in full. A state's energy is its cell's less the perfect cell's, with its electrons exchanged at the valence band's top and no reservoir for its atoms. Its nearest atoms are in Å from its middle. An atom's moment is the spin in its share of the cell, which can be a neighbour's dangling bond's. A small v is a vacancy.", "notes_with_values_in_HSE06_unless_they_name_another_method": ["Some of these results are doubtful; see the notes after them."], "band_gap_eV": {"HSE06": 5.79, "PBE0": 6.56, "r2SCAN": 5.0}, "binding_energies": {"at_fixed_charge": [{"reaction": "Mg_B(0) + v_B(+1) → Mg_B–v_B(+1)", "binding_eV": {"HSE06": 1.17, "PBE0": 1.16, "r2SCAN": 0.9, "r2SCAN_in_the_large_cell": 0.92}}, {"reaction": "Mg_B(0) + v_B(0) → Mg_B–v_B(0)", "binding_eV": {"HSE06": 1.27, "PBE0": 1.31, "r2SCAN": 0.73, "r2SCAN_in_the_large_cell": 0.75}}, {"reaction": "Mg_B(-1) + v_B(0) → Mg_B–v_B(-1)", "binding_eV": {"HSE06": 0.1, "PBE0": 0.1, "r2SCAN": 0.03, "r2SCAN_in_the_large_cell": 0.02}}, {"reaction": "Mg_B(-1) + v_B(-1) → Mg_B–v_B(-2)", "binding_eV": {"HSE06": -0.22, "PBE0": -0.21, "r2SCAN": -0.27, "r2SCAN_in_the_large_cell": -0.29}}, {"reaction": "Mg_B(-1) + v_B(-2) → Mg_B–v_B(-3)", "binding_eV": {"HSE06": -0.22, "PBE0": -0.22, "r2SCAN": -0.26, "r2SCAN_in_the_large_cell": -0.25}}, {"reaction": "Mg_B(-1) + v_B(-3) → Mg_B–v_B(-4)", "binding_eV": {"HSE06": -1.77, "PBE0": -1.77, "r2SCAN": -1.73, "r2SCAN_in_the_large_cell": -1.74}}], "by_fermi_level_in_HSE06": [{"fermi_level": "the valence band's top", "reaction": "Mg_B(+1) + v_B(+1) + e⁻ → Mg_B–v_B(+1)", "binding_eV": {"HSE06": 1.09}}, {"fermi_level": "mid-gap", "reaction": "Mg_B(-1) + v_B(-2) → Mg_B–v_B(-3)", "binding_eV": {"HSE06": -0.22}}, {"fermi_level": "the conduction band's bottom", "reaction": "Mg_B(-1) + v_B(-3) → Mg_B–v_B(-4)", "binding_eV": {"HSE06": -1.77}}], "between_neutral_defects_in_HSE06": {"binding_eV": {"HSE06": 1.27}, "with_their_carriers_in_the_crystal": []}}, "stable_charges_in_HSE06": [1, 0, -1, -2, -3, -4], "charge_transition_levels": [{"transition": "(+1/0)", "above_valence_band_eV": {"HSE06": 0.16, "PBE0": 0.49, "r2SCAN": -0.04, "r2SCAN_in_the_large_cell": -0.03}, "below_conduction_band_in_HSE06_eV": 5.64}, {"transition": "(0/-1)", "above_valence_band_eV": {"HSE06": 1.79, "PBE0": 2.17, "r2SCAN": 1.08, "r2SCAN_in_the_large_cell": 1.08}, "below_conduction_band_in_HSE06_eV": 4.0}, {"transition": "(-1/-2)", "above_valence_band_eV": {"HSE06": 2.56, "PBE0": 2.93, "r2SCAN": 1.96, "r2SCAN_in_the_large_cell": 1.99}, "below_conduction_band_in_HSE06_eV": 3.23}, {"transition": "(-2/-3)", "above_valence_band_eV": {"HSE06": 2.86, "PBE0": 3.23, "r2SCAN": 2.35, "r2SCAN_in_the_large_cell": 2.3}, "below_conduction_band_in_HSE06_eV": 2.93}, {"transition": "(-3/-4)", "above_valence_band_eV": {"HSE06": 5.05, "PBE0": 5.43, "r2SCAN": 4.48, "r2SCAN_in_the_large_cell": 4.51}, "below_conduction_band_in_HSE06_eV": 0.74}], "parts_alone": {"Mg_B": {"stable_charges_in_HSE06": [1, 0, -1], "charge_transition_levels": [{"transition": "(+1/0)", "above_valence_band_eV": {"HSE06": 0.07, "PBE0": 0.39, "r2SCAN": -0.09, "r2SCAN_in_the_large_cell": -0.07}, "below_conduction_band_in_HSE06_eV": 5.72}, {"transition": "(0/-1)", "above_valence_band_eV": {"HSE06": 0.62, "PBE0": 0.96, "r2SCAN": 0.38, "r2SCAN_in_the_large_cell": 0.35}, "below_conduction_band_in_HSE06_eV": 5.18}]}, "v_B": {"stable_charges_in_HSE06": [1, 0, -1, -2, -3], "charge_transition_levels": [{"transition": "(+1/0)", "above_valence_band_eV": {"HSE06": 0.26, "PBE0": 0.63, "r2SCAN": -0.21, "r2SCAN_in_the_large_cell": -0.21}, "below_conduction_band_in_HSE06_eV": 5.54}, {"transition": "(0/-1)", "above_valence_band_eV": {"HSE06": 2.24, "PBE0": 2.62, "r2SCAN": 1.66, "r2SCAN_in_the_large_cell": 1.68}, "below_conduction_band_in_HSE06_eV": 3.55}, {"transition": "(-1/-2)", "above_valence_band_eV": {"HSE06": 2.86, "PBE0": 3.23, "r2SCAN": 2.35, "r2SCAN_in_the_large_cell": 2.34}, "below_conduction_band_in_HSE06_eV": 2.93}, {"transition": "(-2/-3)", "above_valence_band_eV": {"HSE06": 3.51, "PBE0": 3.88, "r2SCAN": 3.01, "r2SCAN_in_the_large_cell": 3.02}, "below_conduction_band_in_HSE06_eV": 2.29}]}}, "states": [{"method": "HSE06", "charge": 1, "stable_for_fermi_levels_eV": [0.0, 0.16], "net_spin_μB": 1, "structure": "One Mg lies 0.37 Å from a 4-fold site of B, with 4 N at 1.87 to 1.94 Å and 1 B at 2.42 Å. A 4-fold site of B is empty, 2.21 Å from the Mg. Of the host's other atoms, these have drawn together: N–N from 2.55 to 1.56 Å. Its largest moments, in μB, are 0.72 on N, 0.69 on N, -0.37 on N, -0.16 on N and 0.14 on N. With opposed moments it may be a broken-symmetry stand-in, in which case the true spin state and the gaps to other spins may differ.", "energy_eV": {"HSE06": -1597.59}, "of_which_Kumagai_Oba_correction_eV": 0.195, "nearest_atoms": ["Mg -0.78 0.77 -0.07", "N 0.41 -0.39 -0.95", "N 1.51 -1.49 -1.03", "N 1.80 0.26 1.10", "N -0.26 -1.80 1.10", "N -2.04 0.01 1.09", "N 0.01 2.09 1.10", "N -1.99 2.03 -0.92"], "next_state_found": {"method": "HSE06", "higher_by_eV": {"HSE06": 0.03}, "net_spin_μB": 3, "structure": "One Mg lies 0.37 Å from a 4-fold site of B, with 4 N at 1.88 to 1.94 Å and 2 B at 2.42 Å. A 4-fold site of B is empty, 2.22 Å from the Mg. Of the host's other atoms, these have drawn together: N–N from 2.55 to 1.56 Å. Its largest moments, in μB, are 0.72 on N, 0.71 on N, 0.45 on N, 0.16 on N and 0.10 on N."}}, {"method": "HSE06", "charge": 0, "stable_for_fermi_levels_eV": [0.16, 1.79], "net_spin_μB": 2, "structure": "One Mg lies 0.33 Å from a 4-fold site of B, with 4 N at 1.87 to 1.92 Å. A 4-fold site of B is empty, 2.24 Å from the Mg. Of the host's other atoms, these have drawn together: N–N from 2.55 to 1.57 Å. Its largest moments, in μB, are 0.72 on N, 0.72 on N and 0.14 on N.", "energy_eV": {"HSE06": -1597.435}, "of_which_Kumagai_Oba_correction_eV": 0, "nearest_atoms": ["Mg 0.79 -0.79 -0.06", "N -0.40 0.39 -0.96", "N -1.50 1.50 -1.03", "N 0.25 1.81 1.09", "N -1.81 -0.25 1.09", "N 2.04 0.02 1.08", "N -0.02 -2.04 1.08", "N 2.00 -2.00 -0.94"], "next_state_found": {"method": "HSE06", "higher_by_eV": {"HSE06": 0.99}, "net_spin_μB": 4, "structure": "One Mg lies on a 4-fold site of B, with 4 N at 1.83 to 1.87 Å. A 4-fold site of B is empty, 2.40 Å from the Mg. Its largest moments, in μB, are 0.92 on N, 0.71 on N, 0.71 on N and 0.71 on N."}}, {"method": "HSE06", "charge": -1, "stable_for_fermi_levels_eV": [1.79, 2.56], "net_spin_μB": 1, "structure": "One Mg lies 0.38 Å from a 4-fold site of B, with 4 N at 1.86 to 1.96 Å. A 4-fold site of B is empty, 2.18 Å from the Mg. Of the host's other atoms, these have drawn together: N–N from 2.55 to 1.58 Å. Its largest moments, in μB, are 0.65 on N and 0.14 on N.", "energy_eV": {"HSE06": -1595.644}, "of_which_Kumagai_Oba_correction_eV": 0.273, "nearest_atoms": ["Mg 0.76 -0.78 -0.04", "N -0.31 0.36 -1.09", "N -1.44 1.47 -1.08", "N -1.72 -0.21 1.05", "N 0.26 1.78 1.07", "N 0.00 -2.06 1.07", "N 2.06 0.00 1.06", "N 2.01 -1.99 -0.95"], "next_state_found": {"method": "HSE06", "higher_by_eV": {"HSE06": 0.06}, "net_spin_μB": 3, "structure": "One Mg lies on a 4-fold site of B, with 4 N at 1.81 to 1.87 Å. A 4-fold site of B is empty, 2.45 Å from the Mg. Its largest moments, in μB, are 0.67 on N, 0.64 on N, 0.64 on N and 0.47 on N."}}, {"method": "HSE06", "charge": -2, "stable_for_fermi_levels_eV": [2.56, 2.86], "net_spin_μB": 0, "structure": "One Mg lies 0.48 Å from a 4-fold site of B, with 4 N at 1.86 to 2.05 Å and 2 B at 2.42 Å. A 4-fold site of B is empty, 2.07 Å from the Mg. Of the host's other atoms, these have drawn together: N–N from 2.55 to 1.58 Å.", "energy_eV": {"HSE06": -1593.082}, "of_which_Kumagai_Oba_correction_eV": 1.034, "nearest_atoms": ["Mg 0.73 0.00 0.73", "N -0.30 1.16 -0.30", "N -1.41 1.14 -1.41", "N 0.29 -0.99 -1.70", "N -1.70 -0.99 0.29", "N 2.11 -1.03 0.03", "N 0.03 -1.03 2.11", "N 2.01 0.97 2.01"], "next_state_found": {"method": "HSE06", "higher_by_eV": {"HSE06": 0.06}, "net_spin_μB": 2, "structure": "One Mg lies on a 4-fold site of B, with 4 N at 1.80 to 1.91 Å. A 4-fold site of B is empty, 2.36 Å from the Mg. Its largest moments, in μB, are 0.67 on N, 0.59 on N and 0.30 on N."}}, {"method": "HSE06", "charge": -3, "stable_for_fermi_levels_eV": [2.86, 5.05], "net_spin_μB": 1, "structure": "One Mg lies between the sites, with 6 N at 1.77 to 2.32 Å and 2 B at 2.06 Å. A 4-fold site of B is empty, 1.34 Å from the Mg. A 4-fold site of B is empty, 1.34 Å from the Mg. The two empty sites are 2.55 Å apart. Its largest moments, in μB, are 0.69 on N.", "energy_eV": {"HSE06": -1590.219}, "of_which_Kumagai_Oba_correction_eV": 2.296, "nearest_atoms": ["Mg 0.00 0.28 0.00", "N -1.85 -1.14 1.85", "N 1.85 -1.14 -1.85", "N -1.89 0.88 -0.13", "N -0.13 0.88 -1.89", "N 1.89 0.88 0.13", "N 0.13 0.88 1.89", "N 0.00 -1.49 0.00", "B 1.02 1.75 1.02", "B -1.02 1.75 -1.02"], "next_state_found": {"method": "HSE06", "higher_by_eV": {"HSE06": 0.41}, "net_spin_μB": 1, "structure": "One Mg lies 0.35 Å from a 4-fold site of B, with 4 N at 1.79 to 2.00 Å. A 4-fold site of B is empty, 2.22 Å from the Mg. Its largest moments, in μB, are 0.58 on N and 0.24 on N."}}, {"method": "HSE06", "charge": -4, "stable_for_fermi_levels_eV": [5.05, 5.79], "net_spin_μB": 0, "structure": "One Mg lies between the sites, with 6 N at 1.73 to 2.36 Å and 2 B at 2.07 Å. A 4-fold site of B is empty, 1.33 Å from the Mg. A 4-fold site of B is empty, 1.34 Å from the Mg. The two empty sites are 2.55 Å apart.", "energy_eV": {"HSE06": -1585.168}, "of_which_Kumagai_Oba_correction_eV": 4.077, "nearest_atoms": ["Mg 0.26 0.00 0.00", "N -1.12 -1.88 1.88", "N -1.12 1.88 -1.88", "N -1.47 0.00 0.00", "N 0.90 -0.13 -1.89", "N 0.90 1.89 0.13", "N 0.90 -1.89 -0.13", "N 0.90 0.13 1.89", "B 1.76 1.01 1.01", "B 1.76 -1.01 -1.01"], "next_state_found": {"method": "HSE06", "higher_by_eV": {"HSE06": 0.23}, "net_spin_μB": 0, "structure": "One Mg lies on a 4-fold site of B, with 4 N at 1.76 to 1.96 Å. A 4-fold site of B is empty, 2.30 Å from the Mg."}}], "search": {"charges_tried": [-6, -5, -4, -3, -2, -1, 0, 1, 2], "r2SCAN_relaxations_in_the_small_cell": 446, "r2SCAN_relaxations_in_the_main_cell": 51, "HSE06_relaxations": 29}, "host_crystal": {"lattice": "relaxed in r²SCAN", "primitive_cell_Å": ["1.8048 -1.8048 0.0000", "-1.8048 0.0000 -1.8048", "1.8048 1.8048 0.0000"], "atoms_Å": ["B 0.0000 0.0000 0.0000", "N 0.9024 -0.9024 -0.9024"], "static_permittivity_in_r2SCAN_xx_yy_zz": [6.9, 6.9, 6.9], "supercells": {"small": {"atoms": 96, "nearest_image_Å": 8.8}, "main": {"atoms": 216, "nearest_image_Å": 10.8, "matrix": [[-3, 0, 3], [-3, 0, -3], [-3, -6, -3]], "k_point": [0.23, -0.23, -0.25]}, "large": {"atoms": 512, "nearest_image_Å": 14.4}}}, "notes_on_the_results": {"notes_with_values_in_HSE06_unless_they_name_another_method": ["Mg_B–v_B(+1) is metastable: in r²SCAN the same atoms are 1.80 eV lower as another defect, which isn't counted and wasn't itself searched. There: One Mg lies 0.52 Å from a 4-fold site of B, with 4 N at 1.91 to 2.08 Å. One N lies 0.32 Å from a 4-fold site of B, with 2 N at 1.46 to 1.47 Å and 1 Mg at 2.08 Å. A 4-fold site of N is empty, 1.06 Å from the Mg and 1.46 Å from the N. Those two atoms are 2.08 Å apart. Its largest moments, in μB, are 0.48 on N and 0.34 on N.", "Mg_B–v_B(+1) has another spin within 0.1 eV, so its spin is undecided.", "Mg_B–v_B(+1) has more bonds between the host's anions than at -4, so its further holes may be held by the rearranged host as much as by the defect.", "Mg_B–v_B(0) is metastable: in r²SCAN the same atoms are 0.33 eV lower as another defect, which isn't counted and wasn't itself searched. There: One N lies on a 4-fold site of B, with 3 N at 1.49 to 1.52 Å and 1 Mg at 2.20 Å. One Mg lies 0.52 Å from a 4-fold site of B, with 4 N at 1.93 to 2.20 Å and 2 B at 2.23 Å. A 4-fold site of N is empty, 1.69 Å from the N and 1.05 Å from the Mg. Those two atoms are 2.20 Å apart.", "Mg_B–v_B(-1) has another spin within 0.1 eV, so its spin is undecided.", "Mg_B–v_B(-2) has another spin within 0.1 eV, so its spin is undecided.", "Mg_B–v_B(-4) has a charge correction of 4.1 eV, so its energy is less sure.", "In r²SCAN, at some Fermi levels, the atoms of Mg_B–v_B are lower as another defect of charge +2, which isn't counted. There: One N lies on a 4-fold site of B, with 3 N at 1.50 to 1.51 Å and 1 Mg at 2.20 Å. One Mg lies 0.49 Å from a 4-fold site of B, with 4 N at 1.92 to 2.20 Å. A 4-fold site of N is empty, 1.62 Å from the N and 1.07 Å from the Mg. Those two atoms are 2.20 Å apart.", "No state of Mg_B–v_B(+2) was found, as each relaxation that ended had changed it into other defects or distorted the whole cell.", "v_B(+1) has another spin within 0.1 eV, so its spin is undecided.", "v_B(-3) has a charge correction of 2.6 eV, so its energy is less sure."]}, "run_times": ["search of many r²SCAN relaxations, four at a time, in the small cell, 14 runs (95 to 96 atoms): 114 to 1,334 s each on 16 vCPUs (AMD EPYC, Intel Xeon).", "r²SCAN relaxation, in the main cell, 52 runs: 24 to 194 s each on 8 vCPUs (AMD EPYC).", "HSE06 band edges, in the primitive cell (2 atoms): 5 s on 32 vCPUs (AMD EPYC).", "r²SCAN band edges, in the primitive cell, 2 runs (2 atoms): 6 to 28 s each on 32 vCPUs (AMD EPYC).", "HSE06 relaxation, in the main cell, 30 runs: 4 to 15 s each on one H100.", "r²SCAN relaxation, in the large cell, 7 runs: 4 to 12 s each on one H100.", "PBE0 relaxation, in the main cell, 7 runs: 4 to 12 s each on one H100.", "PBE0 band edges, in the primitive cell (2 atoms): 5 s on 32 vCPUs (AMD EPYC)."]}